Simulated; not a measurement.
{"formula": "C6H15BrN2O4", "space_group": "P2_1", "property": "band gap under pressure", "method": {"name": "r²SCAN+rVV10, from cells of slightly less and more volume with the shape and atoms relaxed, at 0 K", "program": "dft", "known_error": "In our tests of r²SCAN on nine mostly stiff crystals without moments, the gap's dE/d ln V was on average 1.0 eV from the measured one and its dE/dP 7 meV per GPa, though a soft crystal's error per GPa can be many times that."}, "notes": ["Its molecules, chains or layers are only weakly bound to one another, so the modulus, and any slope per GPa, is rough.", "The remaining notes are on the crystal's structure and ground state.", "In a crystal of molecules, the gap in r²SCAN+rVV10 was typically 35 to 45% narrower than by G₀W₀ in our tests."], "caution": "Some of these results are doubtful; see the notes after them.", "values": {"gap_slope_with_pressure_meV_per_GPa": 48.1, "gap_slope_with_log_volume_eV": -0.65, "least_direct_gap_slope_with_log_volume_eV": -0.73, "hydrostatic_bulk_modulus_GPa": 13.5}, "structure": {"cell": {"a": 9.123, "b": 5.158, "c": 11.088, "beta": 91.1}, "sites": [["C", "2a", 0.1182, 0.0384, 0.3869], ["C", "2a", 0.1166, 0.0037, 0.8859], ["C", "2a", 0.2761, 0.9729, 0.3601], ["C", "2a", 0.2692, 0, 0.9432], ["C", "2a", 0.2974, 0.7023, 0.3086], ["C", "2a", 0.2959, 0.2356, 0.0233], ["H", "2a", 0.0519, 0.0183, 0.305], ["H", "2a", 0.0357, 1.0065, 0.9568], ["H", "2a", 0.0745, 0.9094, 0.4556], ["H", "2a", 0.1005, 0.1751, 0.8293], ["H", "2a", 0.1104, 0.2383, 0.4187], ["H", "2a", 0.0978, 0.8312, 0.8308], ["H", "2a", 0.2208, 0.4651, 0.1764], ["H", "2a", 0.285, 0.826, 0.998], ["H", "2a", 0.3177, 0.1094, 0.2938], ["H", "2a", 0.351, 0.8527, 0.5307], ["H", "2a", 0.3485, 0.174, 0.5138], ["H", "2a", 0.3804, 0.1596, 0.7982], ["H", "2a", 0.3708, 0.8362, 0.7941], ["H", "2a", 0.4794, 0.9984, 0.4478], ["H", "2a", 0.4864, -0.0175, 0.894], ["O", "2a", 0.2062, 0.6542, 0.2212], ["O", "2a", 0.2176, 0.2422, 0.1164], ["O", "2a", 0.3943, 0.5564, 0.3475], ["O", "2a", 0.3883, 0.401, 0.9933], ["N", "2a", 0.37, 0.0016, 0.4702], ["N", "2a", 0.3845, -0.0056, 0.85], ["Br", "2a", 0.2962, 0.5065, 0.6546]], "relaxed_in": "r²SCAN+rVV10", "starting_structure": "a measured one from the Crystallography Open Database"}, "ground_state": {"method": "r²SCAN+rVV10", "program": "dft", "energy_above_hull_meV_per_atom": 99, "band_gap_eV": 5.43, "magnetic_order": "none"}, "notes_on_the_results": {"notes": ["With 2% less and more volume (steps of 0.02 in ln V), and the shape and atoms relaxed, the pressure changes by +0.29 and −0.25 GPa, which is a bulk modulus of 13.5 GPa. Each 1% of volume changes a by 0.64%, b by 0.20% and c by 0.18%, and the angles too.", "The r²SCAN+rVV10 gap changes by +10 meV when squeezed and by −16 meV when stretched, so dE/d ln V is −0.65 eV and dE/dP is 48.1 meV per GPa. The two sides differ, so that slope is rough.", "The least direct gap changes by +14 meV when squeezed and by −15 meV when stretched, so its dE/d ln V is −0.73 eV and its dE/dP is 54.3 meV per GPa.", "A slope of under 1 eV in the volume is within the method's error, so even its sign is unsure.", "The remaining notes are on the crystal's structure and ground state.", "Its volume ends 5% smaller than in the measured structure from which it began. The calculation leaves out thermal and zero-point expansion."]}, "run_times": {"this_property": ["r²SCAN+rVV10 relaxation in a fixed cell, 9 runs (56 atoms, 84 k-points): from 19 s (1 step) to 2.4 min (7 steps) on 16 vCPUs, summing to 13 min.", "r²SCAN+rVV10 single point with band energies, 3 runs (56 atoms, 24 k-points): from 16 s (bands at 39 k-points) to 28 s (bands at 40 k-points) on 16 vCPUs, summing to 67 s.", "Together these used 3.8 vCPU-hours."]}}